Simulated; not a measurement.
{"formula": "Y2SeS", "space_group": "R3m", "property": "band gap", "method": {"name": "HSE06, without phonons or spin–orbit coupling", "program": "dft", "known_error": "In our tests HSE06 closed several narrow gaps, of up to 0.3 eV, and an optical one of 0.75 eV. A zero can also be false where the real crystal has a lower symmetry."}, "notes": ["The calculation keeps the crystal's symmetry, so it could miss a gap that needs orbitals or charges to order, or atoms to pair."], "values": {"band_gap_eV": 0.0}, "structure": {"cell": {"a": 3.909, "c": 20.608}, "sites": [["Y", "3a", 0, 0, 0], ["Y", "3a", 0, 0, 0.1851], ["Se", "3a", 0, 0, 0.4244], ["S", "3a", 0, 0, 0.5951]], "relaxed_in": "r²SCAN", "starting_structure": "a calculated one from the Alexandria database"}, "ground_state": {"method": "r²SCAN", "program": "dft", "energy_above_hull_meV_per_atom": 0, "band_gap_eV": 0.0, "magnetic_order": "none"}, "notes_on_the_results": {"notes": ["The valence and conduction bands overlap, by at least 0.48 eV."]}, "run_times": {"this_property": ["HSE06 single point with band energies (4 atoms, 196 k-points, bands at 6 k-points): 21 s on 16 vCPUs (AMD EPYC)."]}}